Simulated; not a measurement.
{"formula": "Mg3In4Bi5", "space_group": "C2/m", "property": "electric field gradients and quadrupole couplings", "method": {"name": "r²SCAN+rVV10", "program": "dft", "known_error": "In our tests on 74 crystals, 83 quadrupole couplings of various elements lay typically 10% from the measured ones, and within 25% four times in five, though small ones can be far off."}, "notes": ["The gradients are for atoms at rest. Vzz is the tensor's principal value of largest size. A coupling is the size of eQVzz/h, for the isotope's tabulated quadrupole moment Q (Stone, IAEA, INDC(NDS)-0833, 2021, and for Bi arXiv:2503.19488). A site's number counts its element's sites in the structure's order. The gradients are calculated with harder PAW data than usual, which can change the gradients at elements other than Bi by about a tenth.", "Spin–orbit coupling is left out, which can move the gradients at and beside In and Bi. In our tests it moved some heavy elements' by next to nothing, and Bi's in Bi₂Se₃ by over half."], "caution": "Some of these results are doubtful; see the notes after them.", "values": {"sites": {"Mg1": {"Vzz_1e21_V_per_m2": -2.31, "asymmetry": 0.56, "isotope": "25Mg", "quadrupole_coupling_size_MHz": 11.1, "highest_NQR_line_MHz": 3.17}, "Mg2": {"Vzz_1e21_V_per_m2": -0.42, "asymmetry": 0.86, "isotope": "25Mg", "quadrupole_coupling_size_MHz": 2.01, "highest_NQR_line_MHz": 0.544}, "In1": {"Vzz_1e21_V_per_m2": -9.17, "asymmetry": 0.74, "isotope": "115In", "quadrupole_coupling_size_MHz": 171, "highest_NQR_line_MHz": 27.2}, "In2": {"Vzz_1e21_V_per_m2": -5.19, "asymmetry": 0.35, "isotope": "115In", "quadrupole_coupling_size_MHz": 97.0, "highest_NQR_line_MHz": 16.0}, "Bi1": {"Vzz_1e21_V_per_m2": -76.2, "asymmetry": 0.15, "Vzz_axis": "along b (towards a neighbouring Mg)", "isotope": "209Bi", "quadrupole_coupling_size_MHz": 777, "highest_NQR_line_MHz": 129}, "Bi2": {"Vzz_1e21_V_per_m2": -62.8, "asymmetry": 0.32, "Vzz_axis": "at 19° to its shortest bond (to Mg)", "isotope": "209Bi", "quadrupole_coupling_size_MHz": 641, "highest_NQR_line_MHz": 106}, "Bi3": {"Vzz_1e21_V_per_m2": -7.78, "asymmetry": 0.47, "Vzz_axis": "at 28° to its shortest bond (to Mg)", "isotope": "209Bi", "quadrupole_coupling_size_MHz": 79.4, "highest_NQR_line_MHz": 13.0}}}, "structure": {"cell": {"a": 17.728, "b": 5.547, "c": 7.424, "beta": 110}, "sites": [["Mg", "2a", 0, 0, 0], ["Mg", "4i", 0.2357, 0, 0.6246], ["In", "4i", 0.3388, 0, 0.0683], ["In", "4i", 0.4011, 0, 0.5432], ["Bi", "2b", 0, 0.5, 0], ["Bi", "4i", 0.0764, 0, 0.68], ["Bi", "4i", 0.1923, 0, 0.2004]], "relaxed_in": "r²SCAN+rVV10", "starting_structure": "a calculated one from the Alexandria database"}, "ground_state": {"method": "r²SCAN+rVV10", "program": "dft", "energy_above_hull_meV_per_atom": 113, "magnetic_order": "none"}, "notes_on_the_results": {"notes": ["At Bi3, a coarser mesh of k-points changes the gradient by 18%.", "By Löwdin's projections, Bi1's p orbital along the axis of Vzz holds 1.55 electrons, and the two across it 1.09 each on average; Bi2's p orbital along the axis of Vzz holds 1.45 electrons, and the two across it 1.01 each on average; Bi3's p orbital along the axis of Vzz holds 1.31 electrons, and the two across it 1.24 each on average. These counts move charge from anions to cations, so they compare only between sites with like neighbours, and to about 0.03 electron. In our tests such counts followed large changes of a gradient, but not always those of about 10%.", "At Mg1, Mg2, In1 and In2, a coarser mesh of k-points may change the gradient by up to a quarter, or by 0.04 × 10²¹ V/m² where it is small.", "Where the asymmetry is near 1, Vzz's sign and axis say little.", "The remaining notes are on the crystal's structure and ground state.", "The crystal's relaxation began in space group P-1 with 12 atoms in the primitive cell, and ended within 0.03 Å of the higher symmetry of space group C2/m."]}, "run_times": {"this_property": ["r²SCAN+rVV10 single point with electric field gradients, 2 runs (12 atoms, 800 eV cutoff): 1.7 min (280 k-points) and 3.9 min (630 k-points) on 16 vCPUs (Intel Xeon).", "r²SCAN+rVV10 single point (12 atoms, 280 k-points): 66 s on 16 vCPUs (Intel Xeon).", "Together these used 1.8 vCPU-hours."]}}